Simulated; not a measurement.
{"formula": "Rh3B2", "space_group": "Fdd2", "property": "orbital make-up of the electronic states", "method": {"name": "r²SCAN, with Löwdin's projections of the states", "program": "our DFT code", "known_error": "In our tests on 61 crystals, our DFT code and VASP agreed within 0.05 eV on a centre and 1 point on a share nine times in ten, but another choice of orbitals often changes a share by 10 to 60% of itself, and typically moves a centre by 0.1 eV, or by 0.3 for an early metal's d and 0.7 for a metal's p."}, "notes": ["Our DFT code projects the states on free atoms' orbitals, made orthogonal by Löwdin's method, and our own script averages over energy, so counts and shares are approximate.", "A shell's centre is the mean energy of the middle 80% of its filled states, over all its element's atoms, and its marks are the means around their 10% and 90% points. Its count includes its share of the bonds, so a formally empty shell has one too.", "Energies are from the Fermi level, and states are counted down to −12 eV, or −17 for B 2p. A shell may have gaps between its marks, so its centre is a mean and needn't be a level. Weight in a distant band can pull a mark far out, and the centre too.", "Densities of states are of both spins, and are converged to about 5%, except beside narrow peaks and in dips. Those at the Fermi level are averaged over about 0.1 eV, so beside a steep edge they take in its tail.", "The rest of the states lies in shells that aren't named, such as most elements' outer s, or in no orbital, as between the atoms. Most metals' empty p shells aren't projected on, so their neighbours' counts and shares take in part of that weight."], "structure": {"cell": {"a": 10.187, "b": 12.131, "c": 3.744}, "sites": [["Rh", "8a", 0, 0, 0], ["Rh", "16b", 0.0077, 0.1682, 0.4996], ["B", "16b", 0.0891, 0.3278, 0.5094]], "relaxed_in": "r²SCAN", "starting_structure": "a calculated one from the Alexandria database"}, "values": {"filled_shells": {"Rh 4d": {"electrons_per_atom": 8.1, "centre_eV": -3.06, "lower_mark_eV": -6.1, "upper_mark_eV": -0.7}, "B 2p": {"electrons_per_atom": 2.3, "centre_eV": -4.46, "lower_mark_eV": -6.3, "upper_mark_eV": -1.8}}, "states_at_the_fermi_level_per_eV_per_atom": 0.47, "mean_states_per_eV_per_atom_in_ranges_from_the_fermi_level": {"−1.5 to 0 eV": 0.85, "−0.3 to 0 eV": 0.53, "0 to 0.3 eV": 0.46, "0 to 1.5 eV": 0.31}, "shares_at_the_fermi_level_percent": {"Rh 4d": 79, "B 2p": 10, "the rest": 10}, "states_at_the_fermi_level_per_eV_per_atom_of_its_element": {"Rh 4d": 0.62, "B 2p": 0.12}}, "ground_state": {"method": "r²SCAN", "program": "our DFT code", "energy_above_hull_meV_per_atom": 46, "magnetic_order": "none"}, "notes_on_the_results": {"notes": ["Within 1.5 eV of the Fermi level the density of states, per eV and atom and averaged over about 0.1 eV, is highest (1.10) at −1.05 eV. Within 1.5 eV of the Fermi level it is lowest (0.21) at +0.90 eV.", "The remaining notes are on the crystal's structure and ground state.", "The crystal lies 46 meV per atom above another structure of this formula, one from our own calculations in space group P6_3/mmc."]}, "run_times": {"this_property": ["Our DFT code, r²SCAN single point with density of states (10 atoms, 11×11×11 k-mesh, 19×19×19 k-mesh for the density of states): 88 s on 16 vCPUs (Intel Xeon)."]}}